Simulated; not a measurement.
{"formula": "HfCu4Zn5", "space_group": "P4/mmm", "property": "electric field gradients and quadrupole couplings", "method": {"name": "r²SCAN", "program": "dft", "known_error": "In our tests on 74 crystals, 83 quadrupole couplings of various elements lay typically 10% from the measured ones, and within 25% four times in five, though small ones can be far off."}, "notes": ["The gradients are for atoms at rest. Vzz is the tensor's principal value of largest size. A coupling is the size of eQVzz/h, for the isotope's tabulated quadrupole moment Q (Stone, IAEA, INDC(NDS)-0833, 2021). A site's number counts its element's sites in the structure's order.", "Spin–orbit coupling is left out, which can move the gradients at and beside Hf. In our tests it moved some heavy elements' by next to nothing, and Bi's in Bi₂Se₃ by over half."], "caution": "Some of these results are doubtful; see the notes after them.", "structure": {"cell": {"a": 2.978, "c": 15.211}, "sites": [["Hf", "1a", 0, 0, 0], ["Cu", "2g", 0, 0, 0.2212], ["Cu", "2g", 0, 0, 0.4073], ["Zn", "1d", 0.5, 0.5, 0.5], ["Zn", "2h", 0.5, 0.5, 0.129], ["Zn", "2h", 0.5, 0.5, 0.3142]], "relaxed_in": "r²SCAN", "starting_structure": "a calculated one from the Alexandria database"}, "values": {"sites": {"Hf": {"Vzz_1e21_V_per_m2": 7.2, "asymmetry": 0.0, "isotope": "177Hf", "quadrupole_coupling_size_MHz": 587, "highest_NQR_line_MHz": 126}, "Cu1": {"Vzz_1e21_V_per_m2": -0.64, "asymmetry": 0.0, "Vzz_axis": "along c (towards a neighbouring Cu)", "isotope": "63Cu", "quadrupole_coupling_size_MHz": 3.42, "highest_NQR_line_MHz": 1.71}, "Cu2": {"Vzz_1e21_V_per_m2": -0.87, "asymmetry": 0.0, "Vzz_axis": "along c (towards a neighbouring Cu)", "isotope": "63Cu", "quadrupole_coupling_size_MHz": 4.64, "highest_NQR_line_MHz": 2.32}, "Zn1": {"Vzz_1e21_V_per_m2": -0.3, "asymmetry": 0.0, "isotope": "67Zn", "quadrupole_coupling_size_MHz": 0.879, "highest_NQR_line_MHz": 0.264}, "Zn2": {"Vzz_1e21_V_per_m2": -2.11, "asymmetry": 0.0, "isotope": "67Zn", "quadrupole_coupling_size_MHz": 6.21, "highest_NQR_line_MHz": 1.86}, "Zn3": {"Vzz_1e21_V_per_m2": -0.45, "asymmetry": 0.0, "isotope": "67Zn", "quadrupole_coupling_size_MHz": 1.31, "highest_NQR_line_MHz": 0.394}}}, "ground_state": {"method": "r²SCAN", "program": "dft", "energy_above_hull_meV_per_atom": 46, "magnetic_order": "none"}, "notes_on_the_results": {"notes": ["At Cu1, a coarser mesh of k-points changes the gradient by 9%.", "By Löwdin's projections, Cu1's d orbitals hold 9.82 electrons, and dxy + dx²−y² − (dxz + dyz)/2 − dz² is 0.00, with z along the axis of Vzz; Cu2's d orbitals hold 9.82 electrons, and dxy + dx²−y² − (dxz + dyz)/2 − dz² is 0.00, with z along the axis of Vzz. These counts move charge from anions to cations, so they compare only between sites with like neighbours, and to about 0.03 electron. A positive imbalance makes Vzz more positive, but uneven p orbitals, which aren't counted, often outweigh it.", "At Hf, Zn1, Zn2 and Zn3, a coarser mesh of k-points may change the gradient by up to a quarter, or by 0.04 × 10²¹ V/m² where it is small."]}, "run_times": {"this_property": ["r²SCAN single point with electric field gradients (10 atoms, 2,888 k-points): 14 s on 16 vCPUs (AMD EPYC).", "r²SCAN single point with electric field gradients (10 atoms, 1,350 k-points): 1.7 min on 4 vCPUs (Intel Xeon).", "r²SCAN single point (10 atoms, 676 k-points): 68 s on 4 vCPUs (Intel Xeon).", "Together these used 15 vCPU-minutes."]}}